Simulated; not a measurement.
{"formula": "Rb3La2NpTe6", "space_group": "C2/m", "property": "Mössbauer parameters", "of": {"nucleus": "237Np"}, "method": {"name": "r²SCAN+rVV10", "program": "dft", "known_error": "In our tests its isomer shifts missed 6 measured ones by 6 mm/s on average, of a range of 92."}, "notes": ["The parameters are for atoms at rest. They are calculated with harder PAW data than usual. Velocities are for the γ ray of 59.54 keV. The coupling is eQVzz, for the ground level's tabulated quadrupole moment Q of +3886 mb (Stone, IAEA, INDC(NDS)-0833, 2021).", "The isomer shift is against NpAl₂, from the density at the nucleus by a straight line that is fitted to the measured shifts of 6 sites. So few sites, of which only one is in a metal, make the known error itself unsure. The one of Np(VI) was missed by 16 mm/s when it was left out of the fit. We haven't compared this nucleus's calculated couplings with measured ones.", "Spin–orbit coupling is left out, which can move the gradients at and beside Np and Te. In our tests it moved some heavy elements' by next to nothing, and Bi's in Bi₂Se₃ by over half.", "The gradients are those of the magnetic state, whose order, uneven filling of the orbitals or slight distortion can give a site a gradient or an asymmetry that the structure's symmetry forbids.", "The remaining notes are on the crystal's structure and ground state.", "A partly filled 5f shell has several states in r²SCAN, and a calculation can end in one that is up to 0.1 eV per atom above the lowest, with another gap and another ranking of the magnetic orders.", "The ground state's moments on neptunium are the spins alone, without the orbital moments that spin–orbit coupling brings. The real moments on neptunium, and their order, may be quite different, or they may vanish.", "With moments on an open 5f shell, the gap in r²SCAN+rVV10 was typically one to two thirds of HSE06's in our tests, both without spin–orbit coupling, which may narrow them.", "With spin–orbit coupling a gap in r²SCAN+rVV10 is usually too narrow, so it needn't be nearer the real one than the gap without.", "r²SCAN+rVV10 can choose the wrong magnetic order, or give one to a crystal that really has none."], "caution": "The crystal's structure or ground state is in some doubt; see the notes after the results.", "structure": {"cell": {"a": 8.111, "b": 14.023, "c": 8.84, "beta": 107.73}, "sites": [["Rb", "2a", 0, 0, 0], ["Rb", "4g", 0, 0.3318, 0], ["La", "4h", 0, 0.1663, 0.5], ["Np", "2d", 0, 0.5, 0.5], ["Te", "4i", 0.2412, 0, 0.7092], ["Te", "8j", 0.2341, 0.3359, 0.7087]], "relaxed_in": "r²SCAN+rVV10", "starting_structure": "a calculated one from the Alexandria database"}, "values": {"sites": {"Np": {"isomer_shift_mm_per_s": 25, "quadrupole_coupling_mm_per_s": null}}}, "ground_state": {"method": "r²SCAN+rVV10", "program": "dft", "energy_above_hull_meV_per_atom": 1, "magnetic_order": "ferromagnetic", "kind_of_order_is_decided_in_this_method": false}, "notes_on_the_results": {"notes": ["At Np the calculation gives a quadrupole coupling eQVzz of +6.97 mm/s, from Vzz = +3.56 at 45° to its shortest bond (to Te) and η = 0.80, with Vzz in 10²¹ V/m².", "No quadrupole coupling is given as a value, since the f shell may be partly filled, and this calculation can't be relied on for which of its orbitals are filled.", "No hyperfine field is given, since at Np it usually comes mostly from the 5f electrons' orbital moment, which needs spin–orbit coupling.", "The remaining notes are on the crystal's structure and ground state.", "The magnetic order is undecided, since the lowest states are too close to rank with confidence. The spins lie 8.1 Å or more apart and hardly couple, so they would be paramagnetic at all but the lowest temperatures.", "The gap depends on the order: in r²SCAN+rVV10 and on the same k-points, another state, with opposed spins and no net moment, has a gap that is 0.13 eV wider."]}, "run_times": {"this_property": ["r²SCAN+rVV10 single point with electric field gradients (12 atoms, 96 k-points, spin-polarised, 800 eV cutoff): 7.5 min on 16 vCPUs (Intel Xeon)."]}}